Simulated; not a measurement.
{"formula": "FrMnBr3", "space_group": "P6_3/mmc", "property": "refractive index and optical absorption", "method": {"name": "r²SCAN+U+rVV10 by independent particles, moved to HSE06's gap, without excitons, local fields, phonons or spin–orbit coupling", "program": "dft", "known_error": "We have no test on magnets, and in our tests on 54 other crystals with direct gaps over 1.2 eV, it missed the refractive index measured below the gap by 3% on average."}, "notes": ["In a magnet one shift for all transitions is crude, and those within an ion's own shell, which colour many such crystals, are missing.", "Spin–orbit coupling, which is left out, narrows the band gap by an estimated 0.12 eV, and may move the onsets by as much.", "The onsets share the error of HSE06's gap. We have no test on such salts of divalent manganese, and in our tests on ten ionic halides without moments, to which it gave 4 to 6 eV, HSE06 was 1.1 to 2.6 eV narrower than the measured band gap.", "The remaining notes are on the crystal's structure and ground state.", "Nearly all the compounds of Fr from which the hull is built are copies of like elements' compounds, so a missing competing phase is likelier than usual.", "In our tests on five chlorides and bromides, the gap in r²SCAN with a U was up to 1.5 eV too narrow.", "With spin–orbit coupling a gap in r²SCAN+U+rVV10 is usually too narrow, so it needn't be nearer the real one than the gap without.", "r²SCAN+U+rVV10 can choose the wrong magnetic order, or give one to a crystal that really has none."], "structure": {"cell": {"a": 7.649, "c": 6.497}, "sites": [["Fr", "2c", "1/3", "2/3", 0.25], ["Mn", "2a", 0, 0, 0], ["Br", "6h", 0.8378, 0.6756, 0.25]], "relaxed_in": "r²SCAN+U+rVV10 (U = 1.7 eV on Mn)", "starting_structure": "a guess, made by putting other elements into another crystal's structure, with its cell estimated from like compounds, by learned potentials and a fit to DFT's volumes"}, "values": {"refractive_index_at_long_wavelengths": 1.86, "electronic_permittivity": 3.44, "refractive_index_at_589_nm": 1.89, "refractive_index_at_589_nm_by_polarisation": {"across c": 1.89, "along c": 1.91}, "birefringence_at_long_wavelengths": 0.018, "birefringence_at_589_nm": 0.02, "abbe_number": 32, "onset_of_direct_absorption_at_1_per_μm_eV": 4.77, "onset_above_band_gap_eV": 0.05, "onset_of_direct_absorption_at_10_per_μm_eV": 4.92, "direct_absorption_at_589_nm_per_μm": 0, "efficiency_of_an_ideal_solar_cell_0.5_μm_thick_by_direct_absorption_percent": 0.0}, "ground_state": {"method": "r²SCAN+U+rVV10", "program": "dft", "energy_above_hull_meV_per_atom": 0, "magnetic_order": "antiferromagnetic"}, "notes_on_the_results": {"notes": ["Every transition is moved up by 0.64 eV, which makes the least direct gap 4.73 eV, as in HSE06. That is also its band gap, to within 0.02 eV.", "The transition across r²SCAN+U+rVV10's least direct gap, at Γ, is forbidden or nearly so: its Kane energy 2|p|²/m is under 0.01 eV. The first transition at that point whose mean Kane energy is 1 eV or more lies 0.65 eV higher.", "Some polarisation reaches 1 per μm at 4.76 eV, and at 4.97 eV all of them do, a spread of 0.21 eV. By axis, it is first reached at 4.76 eV across c and 4.97 eV along c.", "Up to 12 eV, the mean ε₂, smoothed by 0.1 eV, has 5 peaks, of which the lowest in energy and the most prominent are 0.75 at 5.0 eV, 2.8 at 6.3 eV, 4.6 at 7.6 eV and 4.9 at 8.8 eV."]}, "run_times": {"this_property": ["HSE06 single point with band energies (10 atoms, 3×3×3 k-mesh, bands at 5 k-points, spin-polarised): 32 s on 32 vCPUs (Intel Xeon).", "r²SCAN+U+rVV10 single point with independent-particle optics, 2 runs (10 atoms, 150 k-points, spin-polarised): 36 s (1 k-point for the optics, 38 empty bands) and 4.9 min (67 empty bands, k·p interpolation between the k-points) on 16 vCPUs (Intel Xeon).", "Together these used 1.7 vCPU-hours."]}}